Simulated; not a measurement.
{"formula": "Y3Mg3PdCuAl", "space_group": "P-6", "property": "orbital make-up of the electronic states", "method": {"name": "r²SCAN, with Löwdin's projections of the states", "program": "our DFT code", "known_error": "In our tests on 61 crystals, our DFT code and VASP agreed within 0.05 eV on a centre and 1 point on a share nine times in ten, but another choice of orbitals often changes a share by 10 to 60% of itself, and typically moves a centre by 0.1 eV, or by 0.3 for an early metal's d and 0.7 for a metal's p."}, "notes": ["Our DFT code projects the states on free atoms' orbitals, made orthogonal by Löwdin's method, and our own script averages over energy, so counts and shares are approximate.", "A shell's centre is the mean energy of the middle 80% of its filled states, over all its element's atoms, and its marks are the means around their 10% and 90% points. Its count includes its share of the bonds, so a formally empty shell has one too.", "Energies are from the Fermi level, and states are counted down to −12 eV, or −17 for Y 4d and Al 3p. A shell may have gaps between its marks, so its centre is a mean and needn't be a level. Weight in a distant band can pull a mark far out, and the centre too.", "Densities of states are of both spins, and are converged to about 5%, except beside narrow peaks and in dips. Those at the Fermi level are averaged over about 0.1 eV, so beside a steep edge they take in its tail.", "The rest of the states lies in shells that aren't named, such as most elements' outer s, or in no orbital, as between the atoms. Most metals' empty p shells aren't projected on, so their neighbours' counts and shares take in part of that weight.", "The d shell of Y is wide enough to take in part of the neighbours' states, so its weight in the filled states and at the Fermi level can be too high."], "values": {"filled_shells": {"Y 4d": {"electrons_per_atom": 2.2, "centre_eV": -1.67, "lower_mark_eV": -4.0, "upper_mark_eV": -0.2}, "Pd 4d": {"electrons_per_atom": 9.3, "centre_eV": -3.44, "lower_mark_eV": -3.8, "upper_mark_eV": -2.8}, "Cu 3d": {"electrons_per_atom": 9.8, "centre_eV": -3.05, "lower_mark_eV": -3.4, "upper_mark_eV": -2.7}, "Al 3p": {"electrons_per_atom": 2.9, "centre_eV": -1.66, "lower_mark_eV": -3.9, "upper_mark_eV": -0.4}}, "states_at_the_fermi_level_per_eV_per_atom": 0.82, "mean_states_per_eV_per_atom_in_ranges_from_the_fermi_level": {"−1.5 to 0 eV": 0.58, "−0.3 to 0 eV": 0.8, "0 to 0.3 eV": 0.64, "0 to 1.5 eV": 0.61}, "shares_at_the_fermi_level_percent": {"Y 4d": 58, "Al 3p": 9, "Pd 4d": 2, "Cu 3d": 1, "the rest": 30}, "states_at_the_fermi_level_per_eV_per_atom_of_its_element": {"Y 4d": 1.43, "Pd 4d": 0.12, "Cu 3d": 0.091, "Al 3p": 0.66}}, "structure": {"cell": {"a": 7.666, "c": 3.941}, "sites": [["Y", "3j", 0.3158, 0.0678, 0], ["Mg", "3k", 0.0893, 0.6604, 0.5], ["Pd", "1b", 0, 0, 0.5], ["Cu", "1c", "1/3", "2/3", 0], ["Al", "1f", "2/3", "1/3", 0.5]], "relaxed_in": "r²SCAN", "starting_structure": "a calculated one from the Open Quantum Materials Database"}, "ground_state": {"method": "r²SCAN", "program": "our DFT code", "energy_above_hull_meV_per_atom": 15, "magnetic_order": "none"}, "notes_on_the_results": {"notes": ["Within 1.5 eV of the Fermi level the density of states, per eV and atom and averaged over about 0.1 eV, is highest (0.89) at +1.35 eV. Within 1.5 eV of the Fermi level it is lowest (0.28) at the lower end of that range."]}, "run_times": {"this_property": ["Our DFT code, r²SCAN single point with density of states (9 atoms, 324 k-points, 1,700-point k-mesh for the density of states): 28 s on 16 vCPUs (AMD EPYC)."]}}